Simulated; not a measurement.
{"formula": "HfTiSi2O8", "space_group": "I-4m2", "property": "refractive index and optical absorption", "method": {"name": "r²SCAN by independent particles, moved to HSE06's gap, without excitons, local fields, phonons or spin–orbit coupling", "program": "dft", "known_error": "In our tests on 54 crystals with direct gaps over 1.2 eV, it missed the refractive index measured below the gap by 3% on average, while Abbe numbers were about a quarter too high, and absorption near the edge was often only half the measured."}, "notes": ["The onsets share the error of HSE06's gap. In our tests on 35 oxides of early transition metals to which it gave over 4 eV, HSE06's gap was always wider than the measured one, mostly an edge of absorption, by 1.0 eV on average.", "The remaining notes are on the crystal's structure and ground state.", "The gap in r²SCAN is typically 20 to 30% too narrow, by our tests."], "structure": {"cell": {"a": 6.449, "c": 5.921}, "sites": [["Hf", "2a", 0, 0, 0], ["Ti", "2c", 0, 0.5, 0.25], ["Si", "2b", 0, 0, 0.5], ["Si", "2d", 0, 0.5, 0.75], ["O", "8i", 0.1911, 0, 0.6799], ["O", "8i", 0.3166, 0, 0.0649]], "relaxed_in": "r²SCAN", "starting_structure": "a calculated one from the Alexandria database"}, "values": {"refractive_index_at_long_wavelengths": 2.01, "electronic_permittivity": 4.05, "refractive_index_at_589_nm": 2.06, "refractive_index_at_589_nm_by_polarisation": {"across c": 2.04, "along c": 2.1}, "birefringence_at_long_wavelengths": 0.064, "birefringence_at_589_nm": 0.067, "abbe_number": 29, "onset_of_direct_absorption_at_1_per_μm_eV": 4.46, "onset_above_band_gap_eV": 0.21, "onset_of_direct_absorption_at_10_per_μm_eV": 4.7, "direct_absorption_at_589_nm_per_μm": 0, "efficiency_of_an_ideal_solar_cell_0.5_μm_thick_by_direct_absorption_percent": 0.0}, "ground_state": {"method": "r²SCAN", "program": "dft", "energy_above_hull_meV_per_atom": 79, "magnetic_order": "none"}, "notes_on_the_results": {"notes": ["Every transition is moved up by 1.32 eV, which makes the least direct gap 4.38 eV, as in HSE06. The band gap in HSE06 is 4.24 eV, and without phonons nothing is absorbed between the two.", "The transition across r²SCAN's least direct gap, at Γ, is forbidden or nearly so: its Kane energy 2|p|²/m is under 0.01 eV. The first transition at that point whose mean Kane energy is 1 eV or more lies 1.44 eV higher.", "Some polarisation reaches 1 per μm at 4.44 eV, and at 4.57 eV all of them do, a spread of 0.13 eV. By axis, it is first reached at 4.44 eV across c and 4.57 eV along c.", "Up to 11 eV, the mean ε₂, smoothed by 0.1 eV, has 5 peaks, of which the lowest in energy and the most prominent are 2.6 at 4.9 eV, 3.9 at 5.8 eV, 3.5 at 8.4 eV and 3.9 at 9.8 eV."]}, "run_times": {"this_property": ["HSE06 single point with band energies (12 atoms, 5×5×5 k-mesh, bands at 6 k-points): 21 s on 16 vCPUs (AMD EPYC).", "r²SCAN single point with independent-particle optics (12 atoms, 5×5×5 k-mesh, 88 bands, k·p interpolation between the k-points): 28 s on 4 vCPUs (AMD EPYC).", "r²SCAN single point with independent-particle optics (12 atoms, 5×5×5 k-mesh, 1 k-point for the optics, 28 empty bands): 12 s on 4 vCPUs (AMD EPYC).", "Together these used 8.3 vCPU-minutes."]}}